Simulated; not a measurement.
{"formula": "HfIrGa", "space_group": "Pnma", "property": "Bader charges", "method": {"name": "r²SCAN, with Bader's analysis of the density", "program": "our DFT code", "known_error": "In our tests on over 100 crystals, our DFT code's and VASP's mean charges of an element differed by 0.01 e in the median, and by about 0.3 e at most, in perchlorates, where our DFT code's match a calculation with all the electrons."}, "notes": ["A Bader charge is not an oxidation state: in a salt it's usually smaller, and in an alloy it also counts how the atoms share the space.", "Our own script averages the atoms' charges, and gives any maximum of the density on a bond between two like atoms of a non-metal or metalloid to those atoms.", "Electrons between the atoms, as in an electride, count as an atom's unless the density has a maximum there.", "The values leave out spin–orbit coupling."], "structure": {"cell": {"a": 6.378, "b": 4.281, "c": 7.447}, "sites": [["Hf", "4c", 0.015, 0.25, 0.1857], ["Ir", "4c", 0.2502, 0.25, 0.8935], ["Ga", "4c", 0.1531, 0.25, 0.5662]], "relaxed_in": "r²SCAN", "starting_structure": "a calculated one from the Alexandria database"}, "values": {"mean_charges_e": {"Hf": 1.76, "Ir": -1.99, "Ga": 0.23}, "mean_basin_volumes_Å3": {"Hf": 13.4, "Ir": 23.9, "Ga": 13.5}}, "ground_state": {"method": "r²SCAN", "program": "our DFT code", "energy_above_hull_meV_per_atom": 44, "magnetic_order": "none"}, "notes_on_the_results": {"notes": ["The remaining notes are on the crystal's structure and ground state.", "The crystal lies 44 meV per atom above another structure of this formula, one built by analogy with a form of HfRhGa, in space group P-62m."]}, "run_times": {"this_property": ["Our DFT code, r²SCAN single point with Bader charges (12 atoms, 432 k-points): 94 s on 4 vCPUs (Intel Xeon)."]}}